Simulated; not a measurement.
{"formula": "ScH2", "space_group": "Fm-3m", "property": "electron–phonon coupling and superconductivity", "method": {"name": "Harmonic phonons and their coupling to the electrons by linear response in r²SCAN, without spin–orbit coupling, and then the isotropic Eliashberg equations, with an assumed μ* of 0.13, the conventional value (arXiv:cond-mat/9604124), which we take at the phonons' root mean square energy", "program": "dft", "known_error": "In our tests on 39 superconductors it gave 0.3 to 5.5 times the measured transition temperature, and typically 1.3 times, on 20 its λ was typically 1.5 times the value inferred from experiment, and a few metals that hardly superconduct, or don't, got transitions of up to 12 K."}, "notes": ["The mesh of phonons stands for a supercell 13 Å wide. The electrons' smearing of 0.4 eV, with which the phonons were calculated, can hide a weak charge-density wave. For the sums over the Fermi surface, the phonons and their coupling were interpolated onto a much denser mesh.", "A transition temperature of zero means that none was found down to 0.1 K."], "caution": "Some of these results are doubtful; see the notes after them.", "structure": {"cell": {"a": 4.763}, "sites": [["Sc", "4a", 0, 0, 0], ["H", "8c", 0.25, 0.25, 0.25]], "relaxed_in": "r²SCAN", "starting_structure": "a measured one from the Crystallography Open Database"}, "values": {"electron_phonon_coupling_lambda": 0.31, "lambda_by_the_element_that_moves": {"Sc": 0.24, "H": 0.07}, "three_lowest_branches_share_of_lambda_percent": 78, "most_strongly_coupled_share_of_the_zone_that_gives_half_of_lambda_percent": 35, "superconducting_temperature_K": 0.0, "superconducting_temperature_at_other_mu_star_K": {"0.10": 0.27, "0.16": 0}, "superconducting_temperature_anisotropic_K": 0.0, "sommerfeld_coefficient_with_phonon_enhancement_mJ_per_K2_per_mol_of_formula_units": 2.1, "states_of_both_spins_at_fermi_level_per_eV_per_atom": 0.22, "plasma_energy_eV": 4.8, "root_mean_square_fermi_speed_1e6_m_per_s": 0.6, "coupling_weighted_logarithmic_mean_phonon_energy_meV": 40, "coupling_weighted_root_mean_square_phonon_energy_meV": 71, "lambda_times_mean_square_phonon_energy_meV2": 1600, "phonon_energy_below_which_half_of_lambda_lies_meV": 30, "highest_phonon_energy_meV": 160}, "ground_state": {"method": "r²SCAN", "program": "dft", "energy_above_hull_meV_per_atom": 0, "magnetic_order": "none"}, "notes_on_the_results": {"notes": ["With an eighth of the points on the mesh for the Fermi surface, λ comes out 1% lower. The full mesh's density of states is within 3% of the converged one. The phonons' own mesh wasn't refined."]}, "run_times": {"this_property": ["r²SCAN single point (3 atoms, 7×7×7 k-mesh): 6 s on 4 vCPUs (Intel Xeon).", "r²SCAN relaxation, 2 runs (3 atoms, 2 steps): 9 s (11×11×11 k-mesh) and 13 s (20×20×20 k-mesh) on 4 vCPUs (Intel Xeon).", "r²SCAN DFPT electron–phonon coupling with its ground state, Boltzmann resistivity and Eliashberg equations (3 atoms, 12×12×12 k-mesh, 4×4×4 q-mesh, 30×30×30 fine k- and q-mesh): 76 s on 16 vCPUs (AMD EPYC).", "Together these used 22 vCPU-minutes."]}}